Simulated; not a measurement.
{"formula": "Tl2Co3AcF12", "space_group": "R-3", "property": "electric field gradients and quadrupole couplings", "method": {"name": "r²SCAN+U (U = 2.3 eV on Co)", "program": "dft", "known_error": "In our tests on 74 crystals, none a known magnet or with a U, 83 quadrupole couplings lay typically 10% from the measured ones, but small ones can be far off, and in four salts with nearly degenerate d orbitals Fe's Mössbauer splittings were mostly 1.6 to 3 times too large."}, "notes": ["The gradients are for atoms at rest. Vzz is the tensor's principal value of largest size. A coupling is the size of eQVzz/h, for the isotope's tabulated quadrupole moment Q (Stone, IAEA, INDC(NDS)-0833, 2021). A site's number counts its element's sites in the structure's order.", "Spin–orbit coupling is left out, which can move the gradients at and beside Tl. In our tests it moved some heavy elements' by next to nothing, and Bi's in Bi₂Se₃ by over half.", "We haven't compared a gradient at Tl and Ac with measurement, so the known error doesn't cover it.", "The gradients are those of the magnetic state, whose order, uneven filling of the orbitals or slight distortion can give a site a gradient or an asymmetry that the structure's symmetry forbids. Where it makes a site's atoms differ, the largest is given. An NQR line leaves out the hyperfine field of that order, which would split it.", "The remaining notes are on the crystal's structure and ground state.", "r²SCAN+U can choose the wrong magnetic order, or give one to a crystal that really has none.", "With a U, an order of the d orbitals can distort a crystal far more than it really does."], "caution": "Some of these results are doubtful; see the notes after them.", "structure": {"cell": {"a": 7.599, "c": 16.454}, "sites": [["Tl", "6c", 0, 0, 0.3874], ["Co", "9d", 0.5, 0, 0.5], ["Ac", "3a", 0, 0, 0], ["F", "18f", 0.0402, 0.5173, 0.3821], ["F", "18f", 0.0951, 0.5489, 0.8056]], "relaxed_in": "r²SCAN+U (U = 2.3 eV on Co)", "starting_structure": "a calculated one from the Alexandria database"}, "values": {"sites": {"Tl": {"Vzz_1e21_V_per_m2": -8.68, "asymmetry": 0.0}, "Co": {"Vzz_1e21_V_per_m2": 8.79, "asymmetry": 0.99, "isotope": "59Co", "quadrupole_coupling_size_MHz": 89.3, "highest_NQR_line_MHz": 17.1}, "Ac": {"Vzz_1e21_V_per_m2": 22.6, "asymmetry": 0.0}, "F1": {"Vzz_1e21_V_per_m2": 5.75, "asymmetry": 0.66}, "F2": {"Vzz_1e21_V_per_m2": 6.83, "asymmetry": 0.34}}}, "ground_state": {"method": "r²SCAN+U", "program": "dft", "energy_above_hull_meV_per_atom": 54, "magnetic_order": "ferromagnetic", "kind_of_order_is_decided_in_this_method": false}, "notes_on_the_results": {"notes": ["By Löwdin's projections, Co's d orbitals hold 7.00 electrons, and dxy + dx²−y² − (dxz + dyz)/2 − dz² is +0.34, with z along the axis of Vzz. These counts move charge from anions to cations, so they compare only between sites with like neighbours, and to about 0.03 electron. A positive imbalance makes Vzz more positive, but uneven p orbitals, which aren't counted, often outweigh it.", "At Tl, Ac, F1 and F2, a coarser mesh of k-points may change the gradient by up to a quarter, or by 0.04 × 10²¹ V/m² where it is small.", "Where the asymmetry is near 1, Vzz's sign and axis say little.", "The remaining notes are on the crystal's structure and ground state.", "The crystal's structure is within 0.1 Å of space group R-3m.", "The crystal's relaxation began in space group R-3m with 18 atoms in the primitive cell, and didn't keep that symmetry.", "The magnetic order is undecided, since the lowest states are too close to rank with confidence.", "The electrons with a U may settle in several states, and this is the lowest that a search found in this cell.", "The ground state's Fermi level lies about 0.3 eV above a gap of about 0.4 eV, with 2 electrons between them for every 18 atoms, and about 0.2 eV below a gap of about 2.6 eV, with 1 hole between them for every 18 atoms.", "The crystal comes out as a metal with its U, which suits insulators: a U favours moments, and an order of charges or orbitals that would open a gap can be missed."]}, "run_times": {"this_property": ["r²SCAN+U single point with electric field gradients, 2 runs (18 atoms, spin-polarised): 31 s (324 k-points) and 2.2 min (9×9×9 k-mesh) on 16 vCPUs.", "r²SCAN+U single point (18 atoms, 400 k-points, spin-polarised): 37 s on 16 vCPUs (AMD EPYC).", "Together these used 54 vCPU-minutes."]}}